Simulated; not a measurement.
{"material": "amorphous SiO₂/largely crystalline HfO₂ with an oxide layer of 75% Be and 25% Th", "family": "dipole layers between amorphous silica and largely crystalline hafnia", "design": {"dopant": "Be", "codopant": "Th", "share": 25}, "added_cations_1e14_per_cm2": {"Be": 5.44, "Th": 1.81}, "method": "Learned potentials made this structure. NEP89 quenched the two films, and PET-MAD relaxed them, and then, with every mass set to 25 u, melted the middle of the stack at 5000 K, held it at 3200 K for 4.5 ps, cooled it to 1400 K in 9 ps and then to 100 K, and relaxed it. r²SCAN at 500 eV (PAW, Γ point, dipole correction) then relaxed it for up to 12 steps, towards 0.12 eV/Å. Atoms tagged 0 stayed where the potentials put them, and those tagged 2 moved as one body. The undoped stacks' and crystalline oxides' values were calculated beforehand in the DFT code, with the same PAW files. A threshold shift is the vacuum step of a blank, which is the same stack with a layer of HfO₂, less this stack's.", "check_against_measurements": "This method missed its check: for six elements, differences between mean shifts were 0.32 V off, where 0.25 was allowed and predicting no change gives 0.44. That supports a large change's direction, and not its size. The other quantities are unchecked. No measured shift was compared for Be. No measured shift was compared for Th.", "limits": "There is no silicon channel, gate metal or fixed charge, and the layer was put at the interface by hand. The potentials have no explicit long-range electrostatics. PET-MAD's energies favour large dipoles more than r²SCAN's do, so it probably exaggerates differences between layers. The slab's free faces can set its gap. The melt's height is fixed by an assumed volume for each oxide, which the added thickness mostly repeats.", "note": "This is one small glass. Its step scatters from glass to glass by 0.6 to 1.2 V, depending on the layer, so only the mean of many is a prediction. A state's shares are as the DFT code divides it among the atoms, and another division would give other shares.", "zero_of_the_shifts": "The blank only adds HfO₂ to HfO₂, which should shift nothing, yet its vacuum step lies 0.26 ± 0.05 V from that of the stack with no layer, for an unknown cause. So the zero of these shifts is unsure by about that much, and those from the blank were mostly more negative than the measured ones. This layer's mean shift is negative from the blank and positive from the stack with no layer, so the calculation doesn't show which way it moves a threshold.", "threshold_shift_of_all_cells_V": {"mean": -0.109, "standard_error": 0.065, "cells": 127, "mean_from_the_stack_with_no_layer": 0.157}, "r2SCAN": {"vacuum_step_hafnia_less_silica_eV": -1.57, "slab_gap_eV": 4.091, "highest_filled_state_shares": {"O": 0.95, "Si": 0.04, "Hf": 0.0, "Be": 0.02, "Th": 0.0}, "lowest_empty_state_shares": {"O": 0.45, "Si": 0.0, "Hf": 0.54, "Be": 0.01, "Th": 0.0}, "threshold_shift_V": -0.271, "largest_force_left_eV_per_angstrom": 0.629, "dopants": {"Be": {"effective_coordination_number": 2.91, "oxygen_bond_angstrom": 1.533, "share_of_its_oxygens_on_Si": 0.67, "share_of_its_oxygens_on_Hf": 0.33}, "Th": {"effective_coordination_number": 5.31, "oxygen_bond_angstrom": 2.334, "share_of_its_oxygens_on_Si": 0.6, "share_of_its_oxygens_on_Hf": 0.4}}, "Si_O_Si_bridges": 40, "oxygens_on_one_Si": 16, "O_O_bonds": 0}, "structure_from_the_learned_potentials": {"cell_angstrom": [10.5, 10.5, 28.0], "elements": "O Si O Si O O Si Si O Si O Si O O O O Si O O O O Si Si O O O Si O O O O O Si O O O O Si O O O O Si O O Si Si Si O O O Si O O Si O O O O O O Si Si O O O O O Si Si Si Si O Hf O O Hf O O O Hf Hf O O O Hf O Hf O Hf O O Hf O O O O Hf O O O O O Hf Hf O O Hf Hf O O Hf Hf O Hf O O Hf O O O O O O O O Hf O Hf O Hf O O O O O O Hf O O O Hf Hf Hf O O O Be O Be O Be Be O Be O O Be O Th Th O", "tags": "001110000111110001010111100110010101011101101011111100110110000000000011112222222112121111212222121111112121222222222121111222211122121211112111111111111111111111", "positions_angstrom": [[10.264, 2.8, 5.294], [2.263, 7.018, 6.838], [5.064, 5.083, 13.596], [8.234, 1.631, 13.525], [3.819, 7.543, 10.743], [3.798, 2.827, 8.083], [10.419, 5.594, 7.334], [8.931, 3.667, 5.803], [3.517, 6.931, 5.835], [8.068, 4.507, 14.315], [4.766, 1.185, 9.992], [3.9, 2.526, 9.697], [7.046, 3.312, 10.772], [2.521, 2.08, 10.415], [2.628, 7.058, 8.419], [5.298, 7.05, 7.659], [6.586, 6.3, 8.251], [4.397, 10.042, 15.33], [7.691, 7.498, 8.316], [8.712, 6.85, 10.639], [1.378, 5.684, 6.655], [1.26, 1.793, 11.37], [5.022, 8.199, 11.58], [9.266, 2.41, 9.763], [0.544, 0.472, 10.693], [4.754, 1.205, 6.142], [3.985, 2.627, 6.479], [5.754, 9.291, 10.625], [0.753, 6.997, 15.306], [5.816, 10.239, 8.112], [1.142, 0.468, 5.924], [4.629, 8.757, 13.009], [9.658, 3.0, 8.364], [9.573, 1.403, 14.352], [2.437, 2.69, 5.93], [7.657, 5.733, 13.319], [10.167, 6.987, 8.11], [3.931, 4.052, 14.023], [4.514, 3.848, 10.321], [0.808, 10.103, 15.051], [7.506, 3.908, 5.016], [8.623, 9.061, 13.089], [5.884, 0.093, 9.669], [3.308, 9.922, 7.234], [1.247, 2.255, 15.319], [5.055, 7.336, 6.072], [0.52, 9.616, 9.805], [9.065, 7.575, 9.204], [6.461, 5.67, 9.743], [7.321, 0.759, 9.845], [9.499, 9.076, 9.605], [1.515, 4.764, 11.898], [1.452, 8.335, 6.33], [1.031, 9.946, 8.331], [2.434, 7.117, 10.038], [0.717, 3.358, 11.536], [5.306, 8.948, 5.848], [2.054, 5.623, 10.6], [4.474, 2.495, 14.179], [5.923, 6.235, 5.206], [10.247, 4.506, 8.516], [1.723, 9.815, 6.909], [6.281, 4.722, 5.778], [6.855, 5.044, 7.267], [4.933, 3.802, 5.85], [8.547, 2.899, 7.185], [9.44, 5.187, 6.112], [0.447, 2.175, 7.779], [0.943, 2.064, 6.209], [4.836, 10.209, 6.807], [0.664, 1.06, 14.353], [7.944, 2.028, 10.598], [3.343, 4.28, 15.558], [0.33, 8.684, 16.405], [0.602, 6.46, 22.92], [0.597, 8.902, 22.982], [9.352, 2.514, 22.559], [2.348, 6.51, 20.961], [4.097, 6.459, 22.919], [2.349, 1.262, 20.977], [2.348, 7.756, 22.551], [5.421, 1.256, 15.371], [2.037, 3.045, 17.634], [9.348, 9.234, 21.168], [7.691, 7.576, 18.376], [5.851, 2.514, 22.559], [4.168, 0.121, 19.212], [5.912, 1.403, 18.748], [6.094, 0.138, 17.166], [2.171, 6.952, 18.833], [5.845, 6.514, 20.961], [8.975, 7.965, 15.765], [0.601, 5.097, 21.443], [2.349, 3.98, 21.162], [7.6, 8.902, 22.984], [0.599, 3.659, 22.978], [7.498, 0.009, 19.399], [9.349, 7.758, 22.552], [7.885, 2.344, 18.355], [0.196, 7.748, 18.307], [7.284, 4.661, 15.672], [7.556, 5.216, 19.321], [2.606, 4.293, 13.064], [5.689, 6.813, 18.82], [4.099, 10.349, 21.46], [9.379, 4.916, 17.382], [9.352, 6.51, 20.965], [9.384, 6.32, 18.847], [7.6, 10.35, 21.462], [5.85, 3.985, 21.164], [7.6, 1.217, 22.936], [2.35, 2.512, 22.56], [0.599, 10.349, 21.46], [9.353, 3.98, 21.16], [7.602, 5.096, 21.441], [0.602, 1.215, 22.936], [4.097, 8.9, 22.98], [9.184, 0.826, 18.764], [4.1, 1.214, 22.935], [6.16, 7.016, 11.867], [4.005, 5.414, 19.339], [5.678, 5.28, 17.518], [7.606, 3.082, 13.745], [5.85, 9.238, 21.172], [7.603, 3.659, 22.974], [5.85, 1.266, 20.977], [5.848, 7.756, 22.551], [9.175, 10.075, 17.24], [7.455, 8.823, 16.769], [6.6, 8.745, 14.853], [4.099, 5.096, 21.443], [2.348, 9.235, 21.169], [4.248, 2.701, 19.06], [9.35, 1.261, 20.979], [5.635, 2.666, 16.957], [7.597, 6.462, 22.914], [0.672, 0.573, 19.186], [2.548, 1.528, 18.927], [2.266, 8.564, 17.252], [2.445, 5.717, 17.347], [4.098, 3.657, 22.976], [7.427, 4.178, 17.526], [4.038, 9.414, 17.421], [3.94, 4.228, 17.647], [9.655, 4.705, 14.515], [8.496, 1.396, 11.986], [1.382, 1.244, 12.913], [5.113, 9.007, 14.399], [3.012, 0.837, 17.055], [7.228, 6.516, 10.823], [5.544, 8.062, 17.151], [2.194, 1.991, 16.442], [7.469, 9.55, 13.881], [7.059, 0.64, 14.171], [6.121, 5.956, 13.04], [1.35, 8.317, 10.417], [3.987, 7.961, 19.048], [5.957, 4.212, 10.274], [0.56, 5.856, 12.607], [0.948, 4.811, 15.837], [9.575, 7.207, 13.416], [0.666, 5.478, 19.408]]}, "structure_after_r2SCAN": {"cell_angstrom": [10.5, 10.5, 28.0], "elements": "O Si O Si O O Si Si O Si O Si O O O O Si O O O O Si Si O O O Si O O O O O Si O O O O Si O O O O Si O O Si Si Si O O O Si O O Si O O O O O O Si Si O O O O O Si Si Si Si O Hf O O Hf O O O Hf Hf O O O Hf O Hf O Hf O O Hf O O O O Hf O O O O O Hf Hf O O Hf Hf O O Hf Hf O Hf O O Hf O O O O O O O O Hf O Hf O Hf O O O O O O Hf O O O Hf Hf Hf O O O Be O Be O Be Be O Be O O Be O Th Th O", "tags": "001110000111110001010111100110010101011101101011111100110110000000000011112222222112121111212222121111112121222222222121111222211122121211112111111111111111111111", "positions_angstrom": [[10.264, 2.8, 5.294], [2.263, 7.018, 6.838], [5.152, 5.253, 13.368], [8.327, 1.902, 13.454], [3.808, 7.554, 10.754], [3.798, 2.827, 8.083], [10.419, 5.594, 7.334], [8.931, 3.667, 5.803], [3.517, 6.931, 5.835], [8.072, 4.693, 14.307], [4.818, 1.292, 9.992], [3.909, 2.593, 9.689], [7.015, 3.31, 10.68], [2.514, 2.123, 10.348], [2.628, 7.058, 8.419], [5.298, 7.05, 7.659], [6.586, 6.3, 8.251], [4.38, 10.331, 15.25], [7.691, 7.498, 8.316], [8.734, 6.889, 10.64], [1.378, 5.684, 6.655], [1.286, 1.839, 11.325], [4.987, 8.278, 11.579], [9.287, 2.419, 9.768], [0.549, 0.508, 10.682], [4.754, 1.205, 6.142], [3.985, 2.627, 6.479], [5.654, 9.393, 10.629], [0.716, 7.425, 15.081], [5.816, 10.239, 8.112], [1.142, 0.468, 5.924], [4.548, 8.777, 13.019], [9.658, 3.0, 8.364], [9.697, 1.76, 14.244], [2.437, 2.69, 5.93], [7.676, 6.037, 13.453], [10.167, 6.987, 8.11], [4.109, 4.19, 13.883], [4.477, 3.938, 10.314], [0.838, 10.45, 15.08], [7.506, 3.908, 5.016], [8.716, 9.324, 13.119], [5.878, 0.152, 9.653], [3.308, 9.922, 7.234], [1.41, 2.574, 15.137], [5.055, 7.336, 6.072], [0.508, 9.656, 9.798], [9.075, 7.59, 9.189], [6.465, 5.709, 9.759], [7.352, 0.734, 9.838], [9.495, 9.099, 9.587], [1.544, 4.808, 11.932], [1.452, 8.335, 6.33], [1.031, 9.946, 8.331], [2.423, 7.166, 10.032], [0.753, 3.411, 11.555], [5.306, 8.948, 5.848], [1.944, 5.723, 10.644], [4.645, 2.667, 14.023], [5.923, 6.235, 5.206], [10.247, 4.506, 8.516], [1.723, 9.815, 6.909], [6.281, 4.722, 5.778], [6.855, 5.044, 7.267], [4.933, 3.802, 5.85], [8.547, 2.899, 7.185], [9.44, 5.187, 6.112], [0.447, 2.175, 7.779], [0.943, 2.064, 6.209], [4.836, 10.209, 6.807], [0.762, 1.343, 14.287], [7.935, 2.042, 10.558], [3.554, 4.564, 15.398], [0.286, 9.009, 16.337], [0.523, 6.912, 22.856], [0.518, 9.354, 22.918], [9.272, 2.966, 22.495], [2.269, 6.961, 20.898], [4.018, 6.911, 22.855], [2.27, 1.714, 20.914], [2.269, 8.207, 22.487], [5.482, 1.487, 15.342], [2.05, 3.343, 17.492], [9.269, 9.686, 21.105], [7.624, 8.013, 18.355], [5.772, 2.966, 22.496], [4.104, 0.492, 19.144], [5.803, 1.75, 18.693], [6.09, 0.424, 17.127], [2.145, 7.215, 18.682], [5.766, 6.965, 20.897], [8.93, 8.272, 15.723], [0.522, 5.548, 21.38], [2.27, 4.432, 21.098], [7.52, 9.354, 22.92], [0.52, 4.11, 22.914], [7.427, 0.42, 19.345], [9.27, 8.21, 22.488], [7.797, 2.717, 18.277], [0.173, 8.145, 18.235], [7.193, 4.519, 15.597], [7.457, 5.682, 19.296], [2.707, 4.342, 13.016], [5.645, 7.153, 18.732], [4.02, 10.8, 21.396], [9.214, 5.41, 17.356], [9.272, 6.962, 20.901], [9.33, 6.76, 18.786], [7.521, 10.802, 21.398], [5.771, 4.436, 21.101], [7.521, 1.668, 22.873], [2.27, 2.964, 22.496], [0.52, 10.8, 21.397], [9.274, 4.432, 21.096], [7.523, 5.548, 21.377], [0.523, 1.667, 22.872], [4.018, 9.352, 22.916], [9.104, 1.206, 18.692], [4.021, 1.666, 22.871], [6.225, 7.198, 11.821], [3.902, 5.8, 19.224], [5.664, 5.592, 17.439], [7.764, 3.386, 13.455], [5.771, 9.69, 21.108], [7.524, 4.111, 22.911], [5.77, 1.718, 20.914], [5.769, 8.208, 22.487], [9.12, 10.429, 17.181], [7.412, 9.169, 16.71], [6.582, 9.081, 14.763], [4.02, 5.548, 21.379], [2.269, 9.686, 21.105], [4.161, 3.078, 19.056], [9.271, 1.713, 20.915], [5.376, 2.853, 16.906], [7.518, 6.913, 22.851], [0.586, 0.969, 19.139], [2.482, 1.889, 18.849], [2.254, 8.764, 17.092], [2.386, 5.975, 17.146], [4.019, 4.109, 22.912], [7.463, 4.56, 17.527], [3.96, 9.706, 17.353], [3.907, 4.526, 17.556], [9.609, 4.952, 14.643], [8.508, 1.466, 11.958], [1.493, 1.299, 12.85], [5.078, 9.252, 14.343], [2.874, 1.063, 17.013], [7.236, 6.598, 10.792], [5.498, 8.365, 17.047], [2.197, 2.276, 16.355], [7.533, 9.855, 13.859], [7.206, 0.946, 14.211], [6.205, 6.227, 13.042], [1.346, 8.365, 10.424], [3.928, 8.315, 18.96], [5.936, 4.258, 10.287], [0.718, 5.794, 12.917], [1.255, 5.211, 15.228], [9.548, 7.446, 13.411], [0.6, 5.879, 19.341]]}, "run_times": ["melt and quench of 2 cells with the learned potential PET-MAD, 64 runs (162 atoms): 2,350 to 7,315 s each on 4 vCPUs (AMD EPYC, Intel Xeon).", "r²SCAN relaxation, 128 runs (162 atoms): 141 to 1,270 s each on 16 vCPUs (AMD EPYC, Intel Xeon).", "HSE06 single point, 4 runs (162 atoms): 645 to 1,052 s each on 16 vCPUs (AMD EPYC, Intel Xeon)."]}